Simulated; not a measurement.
{"formula": "Ca3Mg2Au2P4", "space_group": "P-3m1", "property": "band gap", "method": {"name": "HSE06, without phonons or spin–orbit coupling, but for the values that name the coupling", "program": "dft", "known_error": "In our tests on 27 semiconductors to which it gave under 1 eV, HSE06 missed the measured gap by 0.2 eV on average."}, "notes": ["The change that spin–orbit coupling makes to the gap is from HSE06 made self-consistent with it."], "caution": "Some of these results are doubtful; see the notes after them.", "values": {"band_gap_eV": 0.15, "gap_type": "direct", "valence_top_at": "Γ", "conduction_bottom_at": "Γ", "least_direct_gap_eV": 0.15, "band_gap_with_spin_orbit_eV": 0.16, "least_direct_gap_with_spin_orbit_eV": 0.16}, "structure": {"cell": {"a": 4.253, "c": 14.888}, "sites": [["Ca", "1a", 0, 0, 0], ["Ca", "2c", 0, 0, 0.266], ["Mg", "2d", "1/3", "2/3", 0.4369], ["Au", "2d", "1/3", "2/3", 0.8673], ["P", "2d", "1/3", "2/3", 0.1342], ["P", "2d", "1/3", "2/3", 0.6148]], "relaxed_in": "r²SCAN", "starting_structure": "a calculated one, made by putting other elements into a structure from the Materials Project or the Crystallography Open Database and relaxing it with the learned potential PET-OMat"}, "ground_state": {"method": "r²SCAN", "program": "dft", "energy_above_hull_meV_per_atom": 2, "band_gap_eV": 0.0, "band_gap_with_spin_orbit_eV": 0.0, "magnetic_order": "none"}, "notes_on_the_results": {"notes": ["In so narrow a gap the coupling may have inverted the bands, which this calculation doesn't check.", "The remaining notes are on the crystal's structure and ground state.", "The ground state's bands, in r²SCAN, touch or overlap only slightly, and that functional can close a real gap."]}, "run_times": {"this_property": ["HSE06 single point with band energies, 6 runs (11 atoms): from 24 s (54 k-points, bands at 6 k-points) to 44 s (98 k-points, bands at 9 k-points) on 16 vCPUs (AMD EPYC), summing to 3.2 min.", "HSE06+SOC single point with band energies, 2 runs (11 atoms, 54 k-points): 84 s (bands at 1 k-point) and 2.1 min (bands at 3 k-points) on 32 vCPUs (AMD EPYC).", "Together these used 2.7 vCPU-hours."]}}